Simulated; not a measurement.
{"formula": "CaMg14NiO16", "space_group": "Pmmm", "property": "phonon spectrum", "method": {"name": "harmonic phonons by finite displacements in r²SCAN+U", "program": "The DFT code for the forces and phonopy 4.13 for the interpolation, with our own scripts for the force constants and sums", "known_error": "In our tests of r²SCAN on magnetic insulators, mostly with a U, the highest optical frequency at Γ, without any longitudinal shift, was typically 1% from the measured one and at worst 35% (17 crystals), and the entropy, which lacks the spins' part, up to 22% too low (4)."}, "notes": ["The force constants are from frozen waves at 8 distinct wavevectors, on a superlattice that is at least 8 Å across.", "The LO–TO splitting is from Born charges and ε∞ found by perturbation theory with PBEsol+U, on the crystal as relaxed in PBEsol+U, with a U of 6.2 eV on Ni, so the longitudinal modes and the highest frequency are less sure than the rest.", "The optical frequencies at Γ are without the shift of the longitudinal modes.", "On a superlattice under 10 Å across the displacements may be off by 5% or more, since it has few of the long waves on which they rest.", "The sums over the modes are given whether or not the crystal survives to each temperature, and leave out anharmonicity, thermal expansion and the spins' part.", "But for a few atoms, the crystal's cell is nearly 16 copies of a smaller one.", "The smaller cell's bands and phonon branches are folded into this one's zone, so a gap may be direct, or a state or mode lie at Γ, only by that folding.", "An instability between the calculated wavevectors could be missed, as could a weak one to a uniform strain.", "The Debye temperature is that of a Debye spectrum with the same mean frequency, and can lie far from the usual one, which rests on the sound waves.", "The dispersion's lines are in the reciprocal axes of the conventional cell, and run from Γ up to the wave that doubles the primitive cell. A point with * is interpolated, which is least sure for the lowest branches, and can make a real mode imaginary. At ζ = 0 the longitudinal modes have their shift for that direction. On a superlattice under 10 Å across, a low mode with * can be off by half or more, as one was in our test of HfVGe. Only the lowest and the highest modes are listed, and … stands for the rest.", "Wavevectors q are in the reciprocal axes of the conventional cell.", "The remaining notes are on the crystal's structure and ground state.", "In our tests on oxides of divalent Mn or Ni, the gap in r²SCAN with a U was mostly too narrow, by up to 1.8 eV.", "r²SCAN+U can choose the wrong magnetic order, or give one to a crystal that really has none."], "values": {"has_imaginary_modes": false, "highest_frequency_cm-1": 727, "optical_frequencies_at_gamma_cm-1": [180, 181, 186, 188, 212, 212, 213, 216, 227, 246, 249, 256, 259, 259, 264, 274, 282, 283, 285, 288, 289, 305, 309, 310, 311, 315, 317, 324, 328, 330, 333, 336, 338, 339, 349, 349, 352, 353, 356, 356, 362, 368, 369, 371, 373, 374, 375, 376, 378, 383, 392, 394, 394, 398, 404, 405, 408, 410, 410, 413, 414, 414, 415, 415, 421, 423, 425, 443, 449, 456, 456, 463, 471, 471, 472, 473, 475, 487, 500, 514, 525, 526, 561, 569, 570, 580, 583, 603, 605, 606, 642, 653, 661], "highest_longitudinal_frequency_at_gamma_cm-1": 719, "frequencies_at_zone_boundary_cm-1": {"q = (0, 1/2, 0)": [111, 112, 116, 118, 164, 177, 202, 204, 217, 218, 218, 222, 239, 242, 244, 257, 261, 262, 276, 276, 279, 285, 295, 296, 299, 304, 307, 310, 312, 318, 319, 321, 326, 332, 338, 344, 346, 348, 349, 349, 355, 356, 356, 370, 375, 376, 378, 379, 382, 383, 384, 386, 387, 389, 390, 398, 401, 402, 403, 405, 405, 406, 406, 411, 414, 419, 425, 426, 435, 439, 442, 445, 456, 456, 456, 464, 469, 486, 507, 508, 510, 512, 518, 522, 528, 544, 548, 568, 584, 596, 616, 623, 656, 661, 679, 692], "q = (0, 0, 1/2)": [112, 113, 116, 117, 154, 173, 196, 206, 217, 219, 232, 233, 234, 248, 249, 249, 251, 268, 273, 276, 279, 285, 296, 299, 299, 304, 310, 310, 310, 315, 320, 322, 330, 333, 342, 343, 344, 345, 347, 350, 353, 354, 358, 361, 373, 375, 376, 379, 383, 384, 385, 386, 386, 389, 389, 394, 400, 401, 403, 405, 406, 408, 408, 410, 413, 424, 427, 428, 431, 441, 442, 454, 454, 458, 460, 462, 466, 485, 495, 507, 517, 521, 522, 524, 529, 529, 547, 564, 586, 595, 613, 617, 657, 661, 673, 709], "q = (0, 1/2, 1/2)": [131, 143, 144, 145, 150, 158, 168, 175, 206, 238, 241, 247, 247, 253, 257, 258, 266, 272, 276, 278, 280, 281, 286, 292, 293, 293, 294, 296, 297, 299, 303, 304, 313, 320, 344, 351, 351, 355, 355, 359, 359, 364, 367, 371, 372, 375, 376, 377, 378, 381, 381, 386, 391, 393, 397, 398, 400, 403, 404, 405, 406, 408, 409, 410, 417, 417, 419, 420, 424, 424, 438, 444, 444, 449, 460, 471, 488, 499, 502, 503, 507, 516, 526, 530, 530, 545, 550, 564, 566, 570, 592, 650, 661, 681, 682, 707], "q = (1/2, 0, 0)": [178, 183, 205, 210, 210, 211, 238, 238, 243, 244, 248, 253, 254, 254, 256, 257, 259, 261, 262, 266, 276, 285, 292, 293, 303, 304, 310, 310, 314, 318, 320, 322, 323, 324, 327, 327, 332, 332, 332, 336, 342, 344, 345, 348, 350, 356, 360, 364, 367, 368, 380, 380, 382, 384, 390, 404, 404, 407, 409, 409, 411, 412, 413, 413, 425, 436, 439, 442, 445, 448, 463, 468, 478, 479, 482, 510, 514, 520, 531, 534, 556, 556, 558, 558, 559, 568, 569, 570, 575, 576, 578, 582, 596, 609, 618, 713], "q = (1/2, 0, 1/2)": [181, 197, 198, 210, 221, 225, 232, 243, 245, 249, 249, 249, 250, 250, 250, 254, 256, 271, 271, 273, 275, 278, 279, 280, 282, 286, 298, 300, 308, 313, 314, 323, 323, 331, 334, 338, 339, 342, 346, 346, 350, 352, 356, 356, 358, 362, 363, 365, 374, 374, 378, 379, 382, 384, 384, 392, 394, 395, 404, 408, 411, 420, 420, 427, 435, 443, 446, 455, 458, 458, 463, 465, 468, 472, 476, 485, 488, 491, 500, 516, 520, 555, 556, 562, 568, 574, 576, 577, 579, 582, 588, 594, 606, 618, 627, 719], "q = (1/2, 1/2, 1/2)": [183, 202, 213, 215, 223, 227, 228, 231, 231, 234, 234, 235, 238, 240, 241, 252, 256, 260, 272, 273, 273, 274, 275, 293, 298, 301, 304, 310, 311, 320, 320, 321, 324, 332, 335, 337, 342, 347, 356, 358, 359, 361, 363, 364, 365, 368, 369, 371, 374, 380, 384, 386, 387, 395, 398, 398, 401, 401, 401, 402, 407, 407, 411, 413, 414, 419, 425, 450, 456, 461, 461, 463, 463, 470, 471, 472, 477, 478, 518, 522, 525, 525, 550, 551, 552, 557, 568, 580, 585, 602, 608, 610, 610, 629, 635, 722], "q = (1/2, 1/2, 0)": [186, 200, 209, 212, 213, 217, 222, 243, 245, 247, 249, 250, 252, 252, 256, 263, 265, 266, 266, 275, 275, 277, 279, 279, 281, 286, 289, 296, 302, 304, 326, 330, 330, 331, 335, 335, 336, 341, 343, 344, 352, 354, 354, 356, 358, 359, 365, 366, 372, 376, 378, 379, 382, 386, 392, 394, 398, 403, 403, 404, 407, 408, 423, 430, 433, 438, 447, 453, 458, 466, 467, 468, 471, 473, 478, 478, 481, 483, 505, 519, 523, 545, 550, 563, 563, 572, 576, 581, 583, 583, 595, 597, 606, 623, 623, 716]}, "dispersion_cm-1": {"(ζ, 0, 0)": {"ζ = 0": [0, 0, 0, 180, 181, 186, 188, 212, 212, 213, 216, 227, 246, 249, 256, 259, 259, "…", 605, 606, 642, 653, 719], "ζ = 1/4*": [113, 113, 160, 188, 195, 206, 217, 220, 224, 233, 247, 248, 253, 254, 255, "…", 600, 601, 630, 642, 721], "ζ = 1/2": [178, 183, 205, 210, 210, 211, 238, 238, 243, 244, 248, 253, 254, 254, 256, "…", 582, 596, 609, 618, 713]}, "(0, ζ, 0)": {"ζ = 0": [0, 0, 0, 180, 181, 186, 188, 212, 212, 213, 216, 227, 246, 249, 256, 259, 259, "…", 606, 642, 653, 661, 693], "ζ = 1/4*": [59, 60, 88, 159, 159, 193, 195, 206, 217, 222, 223, 234, 235, 243, 248, "…", 618, 651, 661, 665, 693], "ζ = 1/2": [111, 112, 116, 118, 164, 177, 202, 204, 217, 218, 218, 222, 239, 242, 244, "…", 623, 656, 661, 679, 692]}, "(0, 0, ζ)": {"ζ = 0": [0, 0, 0, 180, 181, 186, 188, 212, 212, 213, 216, 228, 246, 249, 256, 259, 260, "…", 605, 642, 653, 661, 701], "ζ = 1/4*": [59, 60, 87, 160, 161, 182, 190, 214, 223, 225, 225, 229, 230, 248, 254, "…", 612, 651, 661, 663, 705], "ζ = 1/2": [112, 113, 116, 117, 154, 173, 196, 206, 217, 219, 232, 233, 234, 248, 249, "…", 617, 657, 661, 673, 709]}}, "density_of_states": {"bin_width_cm-1": 40, "percent_of_modes": [0, 0, 1, 1, 3, 6, 11, 11, 11, 15, 12, 8, 4, 6, 5, 3, 2, 1, 1]}, "mean_frequency_cm-1": 383, "mean_frequency_by_element_cm-1": {"Ca": 328, "Mg": 337, "Ni": 234, "O": 436}, "debye_temperature_of_the_mean_frequency_K": 734, "widest_gap_cm-1": 10, "branch_groups": [{"branches": 95, "range_cm-1": [0, 682], "kinetic_energy_percent": {"O": 50, "Mg": 44}}, {"branches": 1, "range_cm-1": [692, 727], "kinetic_energy_percent": {"O": 79, "Mg": 14}}], "zero_point_energy_meV_per_atom": 71.2, "vibrational_free_energy_meV_per_atom": {"50 K": 71, "100 K": 71, "200 K": 66, "298 K": 54, "600 K": -16, "1000 K": -166}, "vibrational_entropy_J_per_K_mol_atoms": {"50 K": 0.2, "100 K": 1.6, "200 K": 8.0, "298 K": 14.6, "600 K": 29.5, "1000 K": 41.6}, "isochoric_heat_capacity_J_per_K_mol_atoms": {"50 K": 0.6, "100 K": 4.7, "200 K": 14.0, "298 K": 18.7, "600 K": 23.1, "1000 K": 24.3}, "isochoric_specific_heat_at_298_K_J_per_g_K": 0.863, "mean_on_site_force_constant_N_per_m": {"Ca": 298, "Mg": 178, "Ni": 221, "O": 192}, "rms_displacement_along_one_axis_at_298_K_Å": {"Ca": 0.056, "Mg": 0.065, "Ni": 0.059, "O": 0.065}, "rms_displacement_along_one_axis_at_0_K_Å": {"Ca": 0.039, "Mg": 0.048, "Ni": 0.037, "O": 0.052}, "rms_displacement_by_axis_at_298_K_Å": {"Ca": {"a": 0.051, "b": 0.059, "c": 0.058}, "Mg": {"a": 0.067, "b": 0.065, "c": 0.064}, "Ni": {"a": 0.061, "b": 0.052, "c": 0.063}, "O": {"a": 0.065, "b": 0.065, "c": 0.065}}}, "structure": {"cell": {"a": 4.269, "b": 8.483, "c": 8.49}, "sites": [["Ca", "1a", 0, 0, 0], ["Mg", "1c", 0, 0, 0.5], ["Mg", "1g", 0, 0.5, 0.5], ["Mg", "2o", 0.5, 0.2567, 0], ["Mg", "2p", 0.5, 0.251, 0.5], ["Mg", "2s", 0.5, 0, 0.2556], ["Mg", "2t", 0.5, 0.5, 0.2494], ["Mg", "4u", 0, 0.2538, 0.2529], ["Ni", "1e", 0, 0.5, 0], ["O", "1b", 0.5, 0, 0], ["O", "1d", 0.5, 0, 0.5], ["O", "1f", 0.5, 0.5, 0], ["O", "1h", 0.5, 0.5, 0.5], ["O", "2m", 0, 0.2627, 0], ["O", "2n", 0, 0.2528, 0.5], ["O", "2q", 0, 0, 0.2637], ["O", "2r", 0, 0.5, 0.2537], ["O", "4v", 0.5, 0.2504, 0.2496]], "relaxed_in": "r²SCAN+U (U = 2.4 eV on Ni)", "starting_structure": "a calculated one from the Materials Project"}, "ground_state": {"method": "r²SCAN+U", "program": "dft", "energy_above_hull_meV_per_atom": 37, "magnetic_order": "antiferromagnetic"}, "notes_on_the_results": {"notes": ["The zone's boundary is listed only where a wave doubles the cell. The softest mode there has 45% of its kinetic energy on Mg, 31% on O and 24% on Ni, and moves the atoms mostly along a. Ni moves furthest.", "The forces are those of its calculated antiferromagnetic order at 0 K."]}, "run_times": {"this_property": ["r²SCAN+U single point, 146 runs (spin-polarised): from 12 s (64 atoms, 16 k-points) to 1.8 min (128 atoms, 8 k-points) on 16 vCPUs, summing to 2.1 h.", "PBEsol+U single point, 2 runs (64 atoms, spin-polarised): 15 s (16 k-points) and 29 s (72 k-points) on 16 vCPUs (AMD EPYC).", "PBEsol+U relaxation (64 atoms, 16 k-points, spin-polarised, 5 steps): 22 s on 16 vCPUs (AMD EPYC).", "PBEsol+U single point with band energies, 3 runs (64 atoms, 72 k-points, spin-polarised): from 30 s (bands at 10 k-points) to 78 s (bands at 48 k-points) on 16 vCPUs (AMD EPYC), summing to 2.4 min.", "PBEsol+U DFPT permittivity and Born charges with their ground state (64 atoms, 16 k-points, further k-points of its own for the field's response, spin-polarised): 65 s on 16 vCPUs (AMD EPYC).", "phonopy, phonon spectrum and thermal properties from given force constants (32 atoms): 9 s on 4 vCPUs (AMD EPYC).", "phonopy, phonon density of states from given force constants (32 atoms): 5 s on 4 vCPUs (AMD EPYC).", "phonopy, phonon dispersion from given force constants (32 atoms): 2 s on 4 vCPUs (AMD EPYC).", "Together these used 35 vCPU-hours."]}}